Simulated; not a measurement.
{"formula": "Ag5SbSe5", "space_group": "C2/m", "property": "Mössbauer parameters", "of": {"nucleus": "121Sb"}, "method": {"name": "r²SCAN", "program": "dft", "known_error": "In our tests its isomer shifts missed 16 measured ones by 0.5 mm/s on average, and its quadrupole couplings missed 83 measured ones of various elements, three of them Sb's, by 10% in the median."}, "notes": ["The parameters are for atoms at rest. Velocities are for the γ ray of 37.13 keV. The coupling is eQVzz, for the ground level's tabulated quadrupole moment Q of −543 mb (Stone, IAEA, INDC(NDS)-0833, 2021).", "The isomer shift is against InSb, from the density at the nucleus by a straight line that is fitted to the measured shifts of 16 sites. In our tests that line put InSb itself at +0.47 mm/s, and not at zero. How well it ranks similar crystals hasn't been tested.", "Spin–orbit coupling is left out, which can move the gradients at and beside Sb. In our tests it moved some heavy elements' by next to nothing, and Bi's in Bi₂Se₃ by over half.", "Where the asymmetry is near 1, the signs and Vzz's axis say little."], "caution": "Some of these results are doubtful; see the notes after them.", "structure": {"cell": {"a": 12.441, "b": 5.449, "c": 7.794, "beta": 107.81}, "sites": [["Ag", "2a", 0, 0, 0], ["Ag", "4i", 0.335, 0, 0.6751], ["Ag", "4i", 0.3459, 0, 0.1581], ["Sb", "2c", 0, 0, 0.5], ["Se", "2d", 0, 0.5, 0.5], ["Se", "4i", 0.1555, 0, 0.3084], ["Se", "4i", 0.1705, 0, 0.8376]], "relaxed_in": "r²SCAN", "starting_structure": "a calculated one from the Alexandria database"}, "values": {"sites": {"Sb": {"isomer_shift_mm_per_s": -4.99, "quadrupole_coupling_mm_per_s": -2.12, "Vzz_1e21_V_per_m2": 4.84, "asymmetry": 0.85, "Vzz_axis": "along b (towards a neighbouring Se)"}}}, "ground_state": {"method": "r²SCAN", "program": "dft", "energy_above_hull_meV_per_atom": 59, "magnetic_order": "none"}, "notes_on_the_results": {"notes": ["At Sb, a coarser mesh of k-points changes the quadrupole coupling by 0.28 mm/s.", "By Löwdin's projections, Sb's valence shell holds 1.80 s and 2.50 p electrons, of which the p orbital along the axis of Vzz holds 0.80 electrons, and the two across it 0.85 each on average. These counts move charge from anions to cations, so they compare only between sites with like neighbours, and to about 0.03 electron. In our tests an imbalance of under 0.2 electron followed the gradient poorly. In a few test crystals an s electron was worth about −19 mm/s of shift, and a p electron +1."]}, "run_times": {"this_property": ["r²SCAN single point with electric field gradients, 2 runs (11 atoms): 16 s (405 k-points) and 40 s (864 k-points) on 16 vCPUs (AMD EPYC).", "r²SCAN single point (11 atoms, 405 k-points): 22 s on 16 vCPUs (AMD EPYC).", "Together these used 21 vCPU-minutes."]}}